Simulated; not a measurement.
{"formula": "NaY(PO4)F", "space_group": "C2/m", "property": "point defect", "of": {"defect": "O vacancy", "site": ["O", "4i", 0.2411, 0, 0.992]}, "method": {"name": "DD-RSH-CAM supercell at one k-point, with the atoms held where r²SCAN left them after a search in PBEsol, and corrected for its size", "program": "VASP 6.6.1, with our DFT code for the band gap and the permittivities, and pydefect 0.10.1 for the correction", "known_error": "Seven anion vacancies' levels were 0.2 eV from measured ones on average."}, "notes": ["Only the nearest neighbours are listed, so longer bonds may be left out.", "In our tests on nine oxides of Zn, Cd or main-group metals, DD-RSH-CAM's gap was always wider than the measured one, by 0.7 eV on average. So this gap may be too wide, and levels may lie nearer one edge or both than is given.", "The remaining notes are on the crystal's structure and ground state.", "The gap in r²SCAN is typically 20 to 30% too narrow, by our tests."], "caution": "Some of these results are doubtful; see the notes after them.", "values": {"host_band_gap_eV": 9.97, "stable_charges": [2, 0, -2], "transition_levels": [{"charges": "+2/0", "above_valence_band_eV": 5.22, "below_conduction_band_eV": 4.75}, {"charges": "0/-2", "above_valence_band_eV": 8.59, "below_conduction_band_eV": 1.38}]}, "structure": {"cell": {"a": 8.916, "b": 6.936, "c": 6.472, "beta": 105.99}, "sites": [["Na", "4g", 0, 0.205, 0], ["Y", "4i", 0.2172, 0, 0.6175], ["P", "4i", 0.346, 0, 0.2233], ["O", "4i", 0.2411, 0, 0.992], ["O", "4i", 0.4821, 0, 0.7744], ["O", "8j", 0.1938, 0.3243, 0.6544], ["F", "4i", 0.0192, 0, 0.3096]], "relaxed_in": "r²SCAN", "starting_structure": "a calculated one from the Materials Project"}, "ground_state": {"method": "r²SCAN", "program": "our DFT code", "energy_above_hull_meV_per_atom": 2, "magnetic_order": "none"}, "notes_on_the_results": {"notes": ["Charges from +2 to −2 were calculated, in a supercell of 64 atoms whose images lie 9.5 Å apart. There, at one mean-value k-point, away from Γ, VASP relaxed 13 defect structures with PBEsol, and then, with r²SCAN, the best at each charge that the defect held. A relaxation stops, often at its first step in the second functional, once it is predicted to gain under 4 meV more in the first or 8 meV in the second, and that gain is counted. One that runs out of steps may have up to 50 meV left. The size correction (after Kumagai and Oba) uses a static permittivity of 8.4 to 12.1 by axis. Of three sites it is on the one that is lowest at a charge of +2, by 0.54 and 1.76 eV in PBEsol. Its other charges were started only there, and on another site its levels may differ.", "VASP then ran DD-RSH-CAM on five of the defect's structures and on the perfect cell, with the atoms held. Those are the states that were stable in r²SCAN or might become so, and the hybrid hasn't tested any other charge. The valence-band top is the perfect cell's highest level, moved by r²SCAN's step from its k-point to the true top, and the gap of 10.0 eV is DD-RSH-CAM's by our DFT code. DD-RSH-CAM's share of exact exchange falls from 100% at short range to 36% at long range, which is the inverse of the crystal's electronic permittivity, and is half way between at 0.3 Å.", "As the Fermi level rises through the gap, the defect's charge goes from +2 to 0, then −2. (+2/0) lies 5.22 eV above the valence-band top and 4.75 eV below the conduction-band bottom. It takes more than one electron at once (negative U), and there the charge +1 lies 0.52 eV higher. (0/−2) lies 8.59 eV above the valence-band top and 1.38 eV below the conduction-band bottom. It takes more than one electron at once (negative U), and there the charge −1 lies 0.54 eV higher.", "Counting from the valence-band top, the study from r²SCAN's energies, in HSE06's gap of 7.5 eV, has (+2/0) at 3.21 eV; (0/−2) at 6.74 eV. That puts (+2/0) 4.31 eV and (0/−2) 0.78 eV below HSE06's conduction-band bottom.", "At a charge of +2, one P atom nearby moves 1.0 Å away from the site, and then has 4 O at 1.50 to 1.68 Å. At a charge of 0, its nearest P (at first 1.53 Å away) moves about 0.2 Å inwards. At a charge of −2, one P atom nearby moves 1.1 Å, and then has 2 O at 1.65 Å.", "At a charge of 0, DD-RSH-CAM leaves a force of 1.5 eV/Å, net of any in the perfect cell, on an atom, so that state might gain up to some tenths of an eV by relaxing."]}, "run_times": {"this_property": ["Our DFT code, r²SCAN DFPT permittivity and Born charges with their ground state (16 atoms, 48 k-points, further k-points of its own for the field's response): 14 s on 4 vCPUs (Intel Xeon 6975P-C).", "Our DFT code, RPA@r²SCAN dielectric matrix at one q-point with its ground state (16 atoms, 4 k-points, 803 empty bands, 150 eV screening cutoff): 19 s on 16 vCPUs (AMD EPYC).", "Our DFT code, DD-RSH-CAM single point (16 atoms, 30 k-points): 62 s on 16 vCPUs (Intel Xeon).", "Our DFT code, DD-RSH-CAM's screened stand-in single point with band energies (16 atoms, 30 k-points, bands at 2 k-points): 44 s on 16 vCPUs (Intel Xeon).", "Our DFT code, r²SCAN single point (16 atoms, 48 k-points): 9 s on 4 vCPUs (Intel Xeon).", "Our DFT code, HSE06 single point with band energies (16 atoms, 30 k-points, bands at 2 k-points): 37 s on 16 vCPUs (Intel Xeon).", "Our DFT code, r²SCAN single point with band energies (16 atoms, 100 k-points, bands at 4 k-points): 13 s on 4 vCPUs (Intel Xeon).", "Our DFT code, r²SCAN DFPT Γ-point phonons, permittivity and Born charges with their ground state (16 atoms, 48 k-points, further k-points of its own for the field's response): 28 s on 16 vCPUs (AMD EPYC).", "pydefect, finite-size charge corrections, 18 runs: 2 to 3 s each on 4 vCPUs, summing to 38 s.", "Its runs, timed or not, include those on the perfect crystal, and the semilocal search for the defect's structures."]}}